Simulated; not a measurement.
{"formula": "ZrCoNi4", "space_group": "F-43m", "property": "relaxed structure and formation energy", "method": {"name": "r²SCAN", "program": "dft", "known_error": "On magnetic metals in our tests, it missed measured formation enthalpies by 0.08 eV per atom and volumes by 2% on average. Its competing phases and elements may have used any of our builds. Put on one zero, their energies agreed within 0.13 meV per atom in nine of ten, but about one magnetic run in fifty ended in another state."}, "notes": ["A learned potential took the relaxation's first steps, and DFT finished it. No distortion of lower symmetry was looked for, except any that an order of spins or orbitals brings, so the crystal may be unstable against one.", "The hull is built from a list of measured and predicted phases of these elements, in the same method. Most of those were relaxed by a learned potential and then loosely by DFT, which in a few left the potential's cell as it was.", "In our tests the cohesive energies of 22 transition metals missed by 0.4 eV per atom on average, and a compound carries its elements' errors in proportion.", "The states at the Fermi level are averaged over about 0.1 eV.", "The formation energy is relative to ω-Zr (lower in r²SCAN than its usual form), ferromagnetic fcc Co (lower in r²SCAN than its usual form) and ferromagnetic fcc Ni.", "Our list of phases has no other structure of this formula, so none was compared.", "r²SCAN puts the magnetic metals Cr, Fe and Co too low in energy beside many of their compounds, so one that has been made can seem unstable, most of all where that element is among its competing phases. In our tests, the formation energies of CoSb, Co₂P, Zr₂Co, HfCo₂, FeGe, FeSi and Cr₃Si lay about 0.1 to 0.2 eV per atom above measured ones, but those of Pt's alloys with Cr or Fe (CrPt₃, FePt, FePt₃ and Fe₃Pt) lay about as far below.", "r²SCAN can give a metal moments that are too large, or that the real one lacks, and can choose the wrong order."], "values": {"formation_energy_eV_per_atom": -0.279, "energy_above_hull_meV_per_atom": 29, "cohesive_energy_eV_per_atom": 5.12, "band_gap_eV": 0.0, "states_at_fermi_level_per_eV_per_atom": 0.62, "unenhanced_sommerfeld_coefficient_mJ_per_K2_per_mol_of_atoms": 1.46, "density_g_per_cm3": 8.61, "volume_Å3_per_atom": 12.38, "magnetic_order": "ferromagnetic", "kind_of_order_is_decided_in_this_method": true, "net_moment_μB_per_formula_unit": 2.63, "dimensions_of_bonding": 3, "is_polar": false, "nearest_neighbours_Å": {"Ni–Ni": 2.34, "Co–Ni": 2.76, "Zr–Ni": 2.77}, "neighbours": {"Zr": "12 Ni at 2.77 Å and 4 Co at 2.89 Å", "Co": "12 Ni at 2.76 Å and 4 Zr at 2.89 Å", "Ni": "6 Ni (3 at 2.34 and 3 at 2.38 Å), 3 Co at 2.76 Å and 3 Zr at 2.77 Å [icosahedron]"}, "lowest_mixture_of_other_formulas": [{"formula": "Zr2Ni7", "space_group": "C2/m", "share_of_atoms": 0.75, "formation_energy_eV_per_atom": -0.402, "structure_is_from": "the Materials Project"}, {"formula": "Co3Ni", "space_group": "P6_3/mmc", "share_of_atoms": 0.167, "formation_energy_eV_per_atom": -0.021, "structure_is_from": "the Materials Project"}, {"formula": "CoNi", "space_group": "Pmma", "share_of_atoms": 0.083, "formation_energy_eV_per_atom": -0.024, "structure_is_from": "our own calculations"}], "energy_above_that_mixture_meV_per_atom": 29}, "structure": {"cell": {"a": 6.672}, "sites": [["Zr", "4a", 0, 0, 0], ["Co", "4c", 0.25, 0.25, 0.25], ["Ni", "16e", 0.6239, 0.6239, 0.6239]], "relaxed_in": "r²SCAN", "before_relaxation": {"source": "a calculated one from the Alexandria database", "space_group": "F-43m", "cell": {"a": 6.726}, "sites": [["Zr", "4a", 0, 0, 0], ["Co", "4c", 0.25, 0.25, 0.25], ["Ni", "16e", 0.6239, 0.6239, 0.6239]]}}, "run_times": {"relaxation_and_ground_state": ["The learned potential PET-OMat, first guess at the structure, which DFT may not use (6 atoms): 12 s on 4 vCPUs (AMD EPYC).", "r²SCAN single point, 9 runs: from 5 s (6 atoms, 9×9×9 k-mesh, light settings) to 38 s (12 atoms, 432 k-points, spin-polarised, light settings) on 4 vCPUs (AMD EPYC), summing to 2.0 min.", "r²SCAN single point, 5 runs (spin-polarised): from 10 s (12 atoms, 432 k-points, light settings) to 64 s (24 atoms, 432 k-points) on 16 vCPUs (AMD EPYC), summing to 2.5 min.", "r²SCAN relaxation (6 atoms, 8×8×8 k-mesh, spin-polarised, 4 steps): 12 s on 4 vCPUs (AMD EPYC).", "r²SCAN relaxation (24 atoms, 432 k-points, spin-polarised, 4 steps): 2.1 min on 16 vCPUs (AMD EPYC).", "r²SCAN single point with band energies (6 atoms, 12×12×12 k-mesh, bands at 108 k-points, spin-polarised): 30 s on 4 vCPUs (AMD EPYC).", "Together these used 85 vCPU-minutes."]}}